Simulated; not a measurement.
{"formula": "Zr0.75Sn0.25O2", "space_group": "P2_1/c", "property": "random alloy", "of": {"alloy": "Zr1-xSnxO2", "x": 0.25}, "method": {"name": "r²SCAN on a special quasirandom cell of 120 atoms, at 0 K and without the entropy of mixing; the gap is HSE06's without spin–orbit coupling, self-consistent on one k-point, plus what a dense mesh adds in the end members, and with degenerate band edges averaged", "program": "The DFT code, and icet 4.0 for the arrangement"}, "notes": ["The formation energy is relative to ω-Zr (lower in r²SCAN than its usual form), grey Sn and O₂ molecules.", "Coordinates of k are in the reciprocal axes of the conventional cell."], "caution": "Some of these results are doubtful; see the notes after them.", "structure": {"cell": {"a": 5.157, "b": 5.124, "c": 5.425, "beta": 97.32}, "sites": [[{"Zr": 0.75, "Sn": 0.25}, "4e", 0.2309, 0.0319, 0.2922], ["O", "4e", 0.0524, 0.7493, 0.5461], ["O", "4e", 0.437, 0.1964, 0.6271]], "relaxed_in": "r²SCAN", "starting_structure": "one between the relaxed ZrO2 and SnO2, both begun in the structure of ZrO2, which is a measured one from the Crystallography Open Database"}, "values": {"band_gap_eV": 5.0, "band_gap_with_spin_orbit_eV": 5.0, "gap_type": null, "bowing_at_this_x_eV": null, "end_members_gaps_in_this_structure_eV": {"ZrO2": 5.21}, "mixing_energy_meV_per_atom": 34.9, "interaction_parameter_eV_per_shared_site": 0.559, "formation_energy_eV_per_atom": -3.235, "density_g_per_cm3": 6.08, "volume_Å3_per_atom": 11.85, "volume_above_vegards_law_percent": 0.0}, "ground_state": {"method": "r²SCAN", "program": "dft", "energy_above_hull_meV_per_atom": 39}, "notes_on_the_results": {"notes": ["The conduction bottom has only 38% of its weight at Γ, unlike an end member's, so the gap counts as neither direct nor indirect. It may be narrower in a larger cell.", "The bowing has no value, since the end members' structures differ too much. Taken as they stand, the gaps would give 0.41 eV.", "That figure is of the gap from zone-boundary point k = (0.5, 0, 0) to Γ, which is 5.69 eV in ZrO2 and 3.24 in SnO2.", "In the form that it relaxes to, SnO2 has a gap of 3.13 eV.", "SnO2 relaxes far from this structure, into space group Pbcn, and the mixing energy and Vegard's law are taken from that form.", "Among measured and predicted phases the hull is of ZrO2 (P2_1/c) and SnO2 (P4_2/mnm), and lies 4 meV per atom below those end members.", "The structure is the supercell's average, in ZrO2's symmetry, and the atoms lie up to 0.23 Å from its sites. A learned potential took the relaxation's first steps, and DFT finished it.", "Another structure of this formula, one built by analogy with a form of Zr₃GeO₈, in space group I-42m, lies 15 meV per atom above the crystal."], "on_the_method": {"known_error": "In our tests on crystals other than halides to which it gave 4 to 6 eV, HSE06 missed 14 measured band gaps by 0.4 eV on average, nearly always too narrow, and 28 edges of absorption by as much, either way."}}, "run_times": {"this_property": ["r²SCAN single point, 7 runs (12 atoms): from 6 s (256 k-points) to 39 s (90 k-points, spin-polarised) on 4 vCPUs, summing to 2.1 min.", "r²SCAN relaxation, 4 runs (12 atoms): from 5 s (48 k-points, 2 steps) to 80 s (72 k-points, 13 steps) on 4 vCPUs, summing to 2.9 min.", "r²SCAN relaxation (120 atoms, 2×2×2 k-mesh, 8 steps): 12 min on 16 vCPUs (AMD EPYC).", "r²SCAN single point with band energies, 2 runs: 5 s (12 atoms, 72 k-points, bands at 148 k-points) and 82 s (120 atoms, 1 k-point, bands at 3 k-points) on 16 vCPUs.", "r²SCAN single point with band energies, 6 runs (12 atoms): from 6 s (72 k-points, bands at 31 k-points) to 10 s (72 k-points, bands at 11 k-points) on 4 vCPUs, summing to 42 s.", "The learned potential PET-MAD, first guess at the structure, which DFT may not use (12 atoms): 16 s on 4 vCPUs (AMD EPYC).", "The learned potential PET-MAD, relaxations of the shaken end members, with the choice of their supercell (120 atoms): 68 s on 4 vCPUs (AMD EPYC).", "HSE06 single point with band energies, 4 runs (12 atoms, bands at 5 k-points): from 29 s (40 k-points) to 67 s (64 k-points) on 16 vCPUs (AMD EPYC), summing to 3.7 min.", "icet and the learned potential PET-MAD, search for a special quasirandom structure, and its relaxation to start DFT from (120 atoms): 2.0 min on 4 vCPUs (AMD EPYC).", "r²SCAN+SOC single point with band energies, 2 runs (12 atoms, 10 k-points, bands at 5 k-points): 42 to 46 s each on 4 vCPUs (AMD EPYC).", "HSE06 single point with unfolded bands (120 atoms, 1 k-point, bands at 3 k-points): 36 min on 16 vCPUs (AMD EPYC).", "Together these used 15 vCPU-hours.", "Its runs, timed or not, include those on its pure end members."]}}